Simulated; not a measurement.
{"formula": "AgAl7", "space_group": "Fmmm", "property": "Bader charges", "method": {"name": "r²SCAN, with Bader's analysis of the density", "program": "our DFT code", "known_error": "In our tests on over 100 crystals, our DFT code's and VASP's mean charges of an element differed by 0.01 e in the median, and by about 0.3 e at most, in perchlorates, where our DFT code's match a calculation with all the electrons."}, "notes": ["Sites are numbered by element in the order of the structure's list, and are given only where an element's atoms differ by 0.05 e or more.", "A Bader charge is not an oxidation state: in a salt it's usually smaller, and in an alloy it also counts how the atoms share the space.", "Our own script averages the atoms' charges, and gives any maximum of the density on a bond between two like atoms of a non-metal or metalloid to those atoms.", "Electrons between the atoms, as in an electride, count as an atom's unless the density has a maximum there."], "caution": "The crystal's structure or ground state is in some doubt; see the notes after the results.", "structure": {"cell": {"a": 5.663, "b": 8.118, "c": 11.281}, "sites": [["Ag", "4a", 0, 0, 0], ["Al", "4b", 0, 0, 0.5], ["Al", "8i", 0, 0, 0.2512], ["Al", "16j", 0.25, 0.25, 0.1264]], "relaxed_in": "r²SCAN", "starting_structure": "a calculated one from the Alexandria database"}, "values": {"mean_charges_e": {"Ag": -1.08, "Al": 0.15}, "charges_of_unlike_sites_e": {"Al1": 0.12, "Al2": 0.08, "Al3": 0.2}, "mean_basin_volumes_Å3": {"Ag": 21.5, "Al": 15.5}}, "ground_state": {"method": "r²SCAN", "program": "our DFT code", "energy_above_hull_meV_per_atom": 43, "magnetic_order": "none"}, "notes_on_the_results": {"notes": ["The remaining notes are on the crystal's structure and ground state.", "Another structure of this formula, one from Alexandria in space group R-3m, lies 35 meV per atom below the crystal."]}, "run_times": {"this_property": ["Our DFT code, r²SCAN single point with Bader charges (8 atoms, 720 k-points): 24 s on 4 vCPUs (Intel Xeon)."]}}